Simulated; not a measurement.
{"formula": "SrPuH2Cl8", "space_group": "C2/m", "property": "magnetic ordering temperature, exchange couplings and magnons", "method": {"name": "r²SCAN+rVV10 fit to collinear orders' energies, with a classical Monte Carlo", "program": "The DFT code and UppASD 6.0.2", "known_error": "Our tests had too few crystals with such spins to give its error."}, "notes": ["These values belong to the calculated collinear order, which may well not be the real one, and another order would have others.", "The couplings are from the energies of collinear orders, with the relaxed crystal held. 10 runs were made, in cells of up to 24 atoms. The k-meshes have 16 to 27 points.", "The Curie–Weiss temperature is much rougher than an ordering temperature, and can have the wrong sign where couplings compete.", "With the same couplings, quantum spins S would have mean-field and Curie–Weiss temperatures (S + 1)/S times as large as these classical ones.", "The remaining notes are on the crystal's structure and ground state.", "A partly filled 5f shell has several states in r²SCAN, and a calculation can end in one that is up to 0.1 eV per atom above the lowest, with another gap and another ranking of the magnetic orders.", "r²SCAN puts the filled 5f levels of plutonium too high and the empty ones too low, so the real gap may be much wider than r²SCAN's, as it was by 1.5 to 2 eV in our tests of three dioxides.", "r²SCAN+rVV10 can choose the wrong magnetic order, or give one to a crystal that really has none."], "caution": "Some of these results are doubtful; see the notes after them.", "values": {"curie_temperature_K": null}, "structure": {"cell": {"a": 10.466, "b": 7.406, "c": 8.364, "beta": 93.69}, "sites": [["Sr", "2a", 0, 0, 0], ["Pu", "2c", 0, 0, 0.5], ["H", "4i", 0.2706, 0, 0.793], ["Cl", "4i", 0.2448, 0, 0.5477], ["Cl", "4i", 0.2835, 0, 0.9531], ["Cl", "8j", 0.0007, 0.2393, 0.7317]], "relaxed_in": "r²SCAN+rVV10", "starting_structure": "a calculated one from the Alexandria database"}, "ground_state": {"method": "r²SCAN+rVV10", "program": "dft", "energy_above_hull_meV_per_atom": 55, "magnetic_order": "ferromagnetic", "kind_of_order_is_decided_in_this_method": false}, "notes_on_the_results": {"notes": ["Because of the f moments of Pu, none of the figures below is given as a value.", "They are fitted to E = −Σ J e·e over pairs of unit vectors, so a positive J favours parallel spins. There are 3 couplings, out to 8.4 Å, which take in those of longer bonds. The fit misses the energies by 0.01 meV per spin, where those energies span 0.32 meV per spin. The spins are Pu 4.0 μB, by the orders' net moments. Spin–orbit coupling is left out, and the functional describes the f moments of Pu badly, so what follows may be far from the truth.", "The chief couplings in meV, each with the first atom's number of such neighbours: Pu–Pu +0.07 (4 at 6.41 Å), −0.03 (2 at 7.41 Å), +0.01 (2 at 8.36 Å).", "All of one atom's couplings add up to: Pu +0.26 meV.", "In the model this order is stable against every small turn, so no spiral, canting or other order lies lower.", "In a classical Monte Carlo (UppASD) it orders at 0.57 K, against 1.00 K in mean field. The Curie–Weiss temperature is +1.00 K for these classical spins.", "Magnons, by UppASD's linear spin-wave theory without anisotropy: their band is 0.32 meV wide, and the stiffness D of ħω = Dq² is 0.52 meV Å², the geometric mean of three principal values that run from 0.15 to 2.0. That is an exchange stiffness A of 0.00 pJ/m.", "The remaining notes are on the crystal's structure and ground state.", "The crystal's relaxation moved far from the starting structure.", "The crystal's relaxation began in space group P-1 with 12 atoms in the primitive cell, and ended within 0.03 Å of the higher symmetry of space group C2/m.", "The ground state's moments on plutonium are the spins alone, without the orbital moments that spin–orbit coupling brings. The real moments on plutonium, and their order, may be quite different, or they may vanish.", "The magnetic order is undecided, since the lowest states are too close to rank with confidence.", "The gap depends on the order: in r²SCAN+rVV10 and on the same k-points, another state, with opposed spins and no net moment, has a gap that is 0.05 eV wider."]}, "run_times": {"this_property": ["r²SCAN+rVV10 single point, 10 runs (24 atoms, spin-polarised): from 27 s to 91 s (both of those: 18 k-points) on 16 vCPUs, summing to 10 min.", "UppASD, classical Heisenberg Monte Carlo temperature scan with the model's ground state and spin waves (1 spin and 4 couplings per cell, supercells of some thousands of spins): 14 s on 16 vCPUs (Intel Xeon).", "Together these used 2.8 vCPU-hours."]}}